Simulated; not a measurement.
{"formula": "SrIn2GeSi", "space_group": "P3m1", "property": "band gap", "method": {"name": "HSE06, without phonons or spin–orbit coupling, but for the values that name the coupling", "program": "dft", "known_error": "In our tests HSE06 closed several narrow gaps, of up to 0.3 eV, and an optical one of 0.75 eV. A zero can also be false where the real crystal has a lower symmetry."}, "structure": {"cell": {"a": 4.473, "c": 7.616}, "sites": [["Sr", "1a", 0, 0, 0], ["In", "1b", "1/3", "2/3", 0.3595], ["In", "1c", "2/3", "1/3", 0.636], ["Ge", "1b", "1/3", "2/3", 0.7468], ["Si", "1c", "2/3", "1/3", 0.2606]], "relaxed_in": "r²SCAN", "starting_structure": "a calculated one from the Open Quantum Materials Database"}, "values": {"band_gap_eV": 0.0, "band_gap_with_spin_orbit_eV": 0.0}, "ground_state": {"method": "r²SCAN", "program": "dft", "energy_above_hull_meV_per_atom": 62, "band_gap_eV": 0.0, "magnetic_order": "none"}, "notes_on_the_results": {"notes": ["When HSE06 is made self-consistent with spin–orbit coupling, there is still no gap."]}, "run_times": {"this_property": ["HSE06 single point with band energies (5 atoms, 144 k-points, bands at 2 k-points): 21 s on 16 vCPUs (AMD EPYC).", "r²SCAN+SOC single point with band energies (5 atoms, 243 k-points, with a search for the band edges over many further k-points): 10 s on 16 vCPUs (AMD EPYC).", "HSE06+SOC single point with band energies (5 atoms, 144 k-points, bands at 1 k-point): 80 s on 16 vCPUs (AMD EPYC).", "Together these used 30 vCPU-minutes."]}}